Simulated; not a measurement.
{"formula": "Na2MnAlS4", "space_group": "I-4", "property": "Bader charges", "method": {"name": "r²SCAN, with Bader's analysis of the density", "program": "our DFT code", "known_error": "In our tests on over 100 crystals, our DFT code's and VASP's mean charges of an element differed by 0.01 e in the median, and by about 0.3 e at most, in perchlorates, where our DFT code's match a calculation with all the electrons."}, "notes": ["A Bader charge is not an oxidation state: in a salt it's usually smaller, and in an alloy it also counts how the atoms share the space.", "Our own script averages the atoms' charges, and gives any maximum of the density on a bond between two like atoms of a non-metal or metalloid to those atoms.", "The remaining notes are on the crystal's structure and ground state.", "r²SCAN can choose the wrong magnetic order, or give one to a crystal that really has none."], "caution": "The crystal's structure or ground state is in some doubt; see the notes after the results.", "structure": {"cell": {"a": 6.587, "c": 7.95}, "sites": [["Na", "2a", 0, 0, 0], ["Na", "2c", 0, 0.5, 0.25], ["Mn", "2b", 0, 0, 0.5], ["Al", "2d", 0, 0.5, 0.75], ["S", "8g", 0.1824, 0.266, 0.6075]], "relaxed_in": "r²SCAN", "starting_structure": "a calculated one from the Alexandria database"}, "values": {"mean_charges_e": {"Na": 0.87, "Mn": 1.29, "Al": 2.34, "S": -1.34}, "mean_basin_volumes_Å3": {"Na": 10.0, "Mn": 12.7, "Al": 5.2, "S": 33.6}}, "ground_state": {"method": "r²SCAN", "program": "our DFT code", "energy_above_hull_meV_per_atom": 67, "magnetic_order": "antiferromagnetic"}, "notes_on_the_results": {"notes": ["The remaining notes are on the crystal's structure and ground state.", "Without a U, the gap in r²SCAN of a compound with moments on an open d shell can be several times too narrow."]}, "run_times": {"this_property": ["Our DFT code, r²SCAN single point with Bader charges (16 atoms, 108 k-points, spin-polarised): 44 s on 16 vCPUs (Intel Xeon)."]}}